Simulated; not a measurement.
{"material": "amorphous Ga₀.₅Si₀.₅O₁.₂₇N₀.₃₂ on 4H-SiC", "family": "amorphous insulators on GaN and silicon carbide", "design": {"channel": "4H-SiC", "host": "Si", "guest": "Ga", "share": 0.5, "nitrogen": 0.2}, "what": "one cell of amorphous Ga₀.₅Si₀.₅O₁.₂₇N₀.₃₂", "formula": "Ga24N16O60Si24", "method": "Quenched from the melt with the learned potential PET-MAD, which also gave the vibrations, and relaxed with its cell in r²SCAN (our DFT code). The gap with vibrations is from one snapshot, so its difference from the gap at rest is noisy. A gap is at Γ. It passes over one filled level for every 20 anions, and up to as many empty ones that are spread over fewer than ten atoms. The optical permittivity is from r²SCAN in VASP.", "check_against_measurements": {"summary": "Barriers for holes were compared with 18 photoemission values from three groups, mostly of simple oxides on GaN. A change of insulator within one group's values was 0.63 eV off, against 1.03 eV for predicting no change, but among the metal oxides alone it was hardly better than predicting no change. Barriers for electrons failed the same check (1.6 eV off, no better than no change), and oxynitrides, the interface's own dipole and the other properties are unchecked.", "properties": {"barrier for holes": {"bar": "missed, with an error in a change of 0.63 eV, where 0.5 was allowed and predicting no change gives 1.03", "least_change_taken_as_resolved": "0.65 eV"}}, "failed": {"barrier for electrons": "an error in a change of 1.63 eV, against a bar of 0.50 and 1.60 for predicting no change"}}, "known_limit": "Against 12 measured cases on GaN and SiC, ten of this method's conduction edges were within about 0.8 eV, as often high as low. MgO's was about 3 eV too low, and that of an oxide of Al and Ti 1.5 eV too high. So a change in the barrier for electrons between insulators was no better than predicting none.", "caveats": ["By our own rule, a cell is partly crystallised if its cations' strongest Bragg peak is over half a perfect crystal's. Glassy ones have 0.15 to 0.4 of it, and some lie between.", "The hybrid's gaps of these glasses can miss those of real films by about 2 eV either way. Silica's is 9.9 eV against a measured 8.9 (Afanas'ev and Stesmans, 2000), and MgO's barriers on GaN are 2.3 eV for holes and 0.1 for electrons, against a measured 1.2 and 2.8 (Supardan and colleagues, 2019)."], "quench_ps": 14.1, "partly_crystallised": false, "density_g_cm3": 3.582, "optical_permittivity_zz": 3.014, "gap_ev": {"r2scan": 2.866, "hse06": 3.897, "dielectric_dependent_pbe0": 5.4, "dielectric_dependent_pbe0_with_vibrations": 5.217}, "cations": {"Ga": {"anions_around": 4.083, "median_bond_angstrom": 1.889}, "Si": {"anions_around": 4.0, "median_bond_angstrom": 1.646}}, "largest_force_left_ev_angstrom": 0.046, "structure_from_learned_potential": {"lattice_angstrom": [[11.795, 0.0, 0.0], [0.0, 11.795, 0.0], [0.0, 0.0, 11.795]], "sites_fractional": [["O", 0.7568, 0.6895, 0.7365], ["O", 0.1334, 0.6707, 0.8554], ["Si", 0.572, 0.1103, 0.1977], ["N", 0.8573, 0.5865, 0.0666], ["Si", 0.9138, 0.5957, 0.1989], ["O", 0.9211, 0.5136, 0.708], ["O", 0.8478, 0.9899, 0.2048], ["Ga", 0.8216, 0.1514, 0.6558], ["Ga", 0.2457, 0.2832, 0.6393], ["O", 0.3333, 0.4003, 0.5891], ["O", 0.7749, 0.0446, 0.7736], ["O", 0.3105, 0.9285, 0.3886], ["Si", 0.7762, 0.5083, 0.3948], ["Ga", 0.1453, 0.8767, 0.4123], ["O", 0.5528, 0.1427, 0.0674], ["Ga", 0.4169, 0.655, 0.2885], ["O", 0.485, 0.8436, 0.0359], ["Si", 0.9161, 0.4818, 0.9796], ["O", 0.4923, 0.7271, 0.4197], ["Ga", 0.3561, 0.9432, 0.0105], ["O", 0.8325, 0.5818, 0.4919], ["O", 0.0855, 0.728, 0.435], ["O", 0.6873, 0.138, 0.2754], ["Si", 0.874, 0.9465, 0.0736], ["O", 0.7052, 0.1894, 0.564], ["O", 0.9367, 0.1444, 0.8987], ["Ga", 0.654, 0.3486, 0.557], ["O", 0.7172, 0.4224, 0.6798], ["N", 0.5906, 0.9747, 0.4392], ["N", 0.627, 0.6674, 0.9334], ["O", 0.2646, 0.9841, 0.7252], ["Ga", 0.488, 0.6701, 0.0104], ["Si", 0.8295, 0.1181, 0.2541], ["O", 0.5421, 0.2595, 0.4513], ["O", 0.833, 0.9606, 0.4714], ["O", 0.848, 0.8189, 0.0442], ["Ga", 0.497, 0.1926, 0.7671], ["Si", 0.243, 0.7362, 0.8918], ["O", 0.9515, 0.3991, 0.0894], ["N", 0.1459, 0.251, 0.2629], ["Ga", 0.8563, 0.6393, 0.6327], ["O", 0.476, 0.4043, 0.2928], ["Si", 0.6566, 0.9662, 0.7362], ["O", 0.4059, 0.8715, 0.5953], ["N", 0.3801, 0.0728, 0.9197], ["O", 0.1737, 0.4351, 0.4152], ["Si", 0.2998, 0.9027, 0.2511], ["O", 0.3275, 0.2678, 0.3932], ["Si", 0.4559, 0.4261, 0.6521], ["O", 0.6345, 0.8643, 0.8233], ["Ga", 0.6202, 0.1265, 0.4483], ["O", 0.5587, 0.0594, 0.7243], ["Ga", 0.395, 0.6324, 0.7552], ["Si", 0.9409, 0.0477, 0.4674], ["O", 0.5386, 0.6918, 0.7088], ["O", 0.5391, 0.4891, 0.558], ["O", 0.3595, 0.6225, 0.5958], ["N", 0.463, 0.5956, 0.1496], ["O", 0.1785, 0.8306, 0.585], ["Si", 0.832, 0.4137, 0.7509], ["Ga", 0.4574, 0.8875, 0.4528], ["O", 0.7138, 0.2116, 0.8912], ["N", 0.8104, 0.4273, 0.8929], ["O", 0.4739, 0.1693, 0.2714], ["O", 0.8862, 0.2895, 0.7079], ["Ga", 0.8075, 0.3659, 0.1707], ["Si", 0.7205, 0.7173, 0.3002], ["O", 0.7315, 0.3858, 0.4266], ["N", 0.6518, 0.7624, 0.1827], ["N", 0.2368, 0.8417, 0.9846], ["Si", 0.0508, 0.0986, 0.9635], ["Si", 0.7099, 0.905, 0.4855], ["O", 0.418, 0.8215, 0.2365], ["Ga", 0.2439, 0.53, 0.5201], ["Ga", 0.2382, 0.1676, 0.159], ["Ga", 0.5496, 0.4679, 0.1736], ["N", 0.6616, 0.3811, 0.1096], ["O", 0.3048, 0.7757, 0.7658], ["O", 0.8613, 0.4829, 0.2801], ["O", 0.1556, 0.2364, 0.5126], ["O", 0.6936, 0.8999, 0.6223], ["O", 0.0288, 0.4883, 0.9048], ["O", 0.8899, 0.1375, 0.3752], ["Ga", 0.0266, 0.2458, 0.6289], ["Si", 0.44, 0.1866, 0.9965], ["O", 0.3589, 0.6532, 0.9147], ["Ga", 0.0738, 0.5478, 0.7694], ["Si", 0.8027, 0.1115, 0.9004], ["O", 0.9667, 0.7482, 0.6273], ["N", 0.8717, 0.2224, 0.1709], ["O", 0.7142, 0.785, 0.4203], ["Si", 0.1931, 0.3022, 0.3893], ["O", 0.1065, 0.189, 0.053], ["N", 0.9582, 0.1095, 0.5949], ["N", 0.1343, 0.5888, 0.6227], ["O", 0.6764, 0.5865, 0.3317], ["N", 0.1747, 0.8256, 0.2449], ["O", 0.3282, 0.1898, 0.7383], ["O", 0.1491, 0.0922, 0.8664], ["O", 0.1206, 0.3296, 0.7147], ["Ga", 0.6878, 0.3496, 0.9574], ["Ga", 0.7456, 0.7021, 0.0406], ["Ga", 0.1489, 0.6691, 0.2967], ["O", 0.0489, 0.597, 0.2107], ["Si", 0.4535, 0.2841, 0.3481], ["N", 0.2835, 0.0061, 0.1523], ["O", 0.5631, 0.9757, 0.2009], ["O", 0.5225, 0.3057, 0.6641], ["O", 0.0548, 0.9938, 0.418], ["N", 0.014, 0.9791, 0.0391], ["O", 0.2837, 0.6241, 0.3624], ["O", 0.7827, 0.0233, 0.0004], ["Ga", 0.5075, 0.6447, 0.5514], ["Ga", 0.023, 0.2715, 0.1636], ["O", 0.497, 0.2706, 0.9022], ["O", 0.8543, 0.7015, 0.2668], ["Ga", 0.1351, 0.8933, 0.0958], ["Si", 0.0875, 0.7142, 0.5767], ["Si", 0.6442, 0.7245, 0.8012], ["Si", 0.5424, 0.8487, 0.1624], ["Si", 0.29, 0.867, 0.6625], ["Si", 0.2767, 0.0837, 0.8177], ["O", 0.3494, 0.2433, 0.08], ["O", 0.4339, 0.4834, 0.7722]]}, "structure_after_r2scan": {"lattice_angstrom": [[11.72, 0.036, -0.181], [0.036, 11.941, -0.237], [-0.181, -0.237, 11.706]], "sites_fractional": [["O", 0.7614, 0.6973, 0.742], ["O", 0.1346, 0.6635, 0.855], ["Si", 0.5752, 0.1097, 0.198], ["N", 0.8567, 0.5875, 0.0665], ["Si", 0.9147, 0.5942, 0.2003], ["O", 0.9171, 0.5164, 0.7085], ["O", 0.8523, 0.9958, 0.203], ["Ga", 0.8234, 0.1522, 0.6586], ["Ga", 0.2453, 0.2858, 0.648], ["O", 0.3318, 0.4002, 0.6034], ["O", 0.7729, 0.0451, 0.7699], ["O", 0.3082, 0.927, 0.3949], ["Si", 0.7765, 0.5103, 0.391], ["Ga", 0.1449, 0.8694, 0.4143], ["O", 0.5567, 0.1454, 0.069], ["Ga", 0.4209, 0.6585, 0.2834], ["O", 0.4802, 0.8398, 0.0379], ["Si", 0.9131, 0.4811, 0.979], ["O", 0.4954, 0.7237, 0.4234], ["Ga", 0.3537, 0.9425, 0.0125], ["O", 0.8296, 0.5832, 0.494], ["O", 0.0858, 0.7218, 0.4304], ["O", 0.6909, 0.1379, 0.2802], ["Si", 0.8743, 0.9507, 0.0701], ["O", 0.7091, 0.1917, 0.5613], ["O", 0.9335, 0.1459, 0.8979], ["Ga", 0.6574, 0.3492, 0.5444], ["O", 0.7137, 0.4268, 0.6707], ["N", 0.5854, 0.9738, 0.4392], ["N", 0.628, 0.6738, 0.9312], ["O", 0.2651, 0.9808, 0.7231], ["Ga", 0.4921, 0.669, 0.0099], ["Si", 0.8338, 0.1221, 0.2577], ["O", 0.5468, 0.2616, 0.4487], ["O", 0.8248, 0.9737, 0.4768], ["O", 0.8484, 0.8228, 0.0444], ["Ga", 0.4953, 0.1924, 0.7664], ["Si", 0.2429, 0.7342, 0.8905], ["O", 0.945, 0.3946, 0.0851], ["N", 0.1461, 0.2505, 0.264], ["Ga", 0.857, 0.644, 0.6365], ["O", 0.4763, 0.3983, 0.2864], ["Si", 0.6533, 0.9659, 0.7348], ["O", 0.4076, 0.8627, 0.5992], ["N", 0.3782, 0.0689, 0.9232], ["O", 0.1791, 0.4357, 0.416], ["Si", 0.2987, 0.9036, 0.2547], ["O", 0.3314, 0.2689, 0.3964], ["Si", 0.4629, 0.423, 0.6556], ["O", 0.6334, 0.8694, 0.8231], ["Ga", 0.6168, 0.1236, 0.4492], ["O", 0.5545, 0.0584, 0.7214], ["Ga", 0.4007, 0.6327, 0.7566], ["Si", 0.9423, 0.0479, 0.4726], ["O", 0.5402, 0.6931, 0.7061], ["O", 0.5329, 0.4822, 0.5526], ["O", 0.3567, 0.6197, 0.5966], ["N", 0.466, 0.5948, 0.1452], ["O", 0.1785, 0.8247, 0.5843], ["Si", 0.8281, 0.4186, 0.7471], ["Ga", 0.457, 0.8827, 0.4575], ["O", 0.7106, 0.2123, 0.8884], ["N", 0.8036, 0.43, 0.8888], ["O", 0.4742, 0.164, 0.2726], ["O", 0.885, 0.2955, 0.7054], ["Ga", 0.8057, 0.3645, 0.1702], ["Si", 0.7228, 0.7167, 0.2998], ["O", 0.7327, 0.3884, 0.4158], ["N", 0.6533, 0.7632, 0.1828], ["N", 0.2335, 0.843, 0.9816], ["Si", 0.0495, 0.097, 0.9602], ["Si", 0.7074, 0.9073, 0.4857], ["O", 0.4226, 0.8273, 0.2425], ["Ga", 0.2403, 0.5232, 0.5331], ["Ga", 0.2385, 0.1657, 0.161], ["Ga", 0.5473, 0.4665, 0.172], ["N", 0.6608, 0.3842, 0.1054], ["O", 0.3041, 0.7735, 0.7669], ["O", 0.8637, 0.4851, 0.279], ["O", 0.156, 0.2425, 0.5147], ["O", 0.6895, 0.8955, 0.6212], ["O", 0.0256, 0.4859, 0.9061], ["O", 0.8994, 0.1385, 0.3798], ["Ga", 0.0254, 0.2516, 0.632], ["Si", 0.4393, 0.1844, 0.9992], ["O", 0.3597, 0.6529, 0.9134], ["Ga", 0.0725, 0.5402, 0.77], ["Si", 0.7996, 0.1126, 0.8994], ["O", 0.9656, 0.7509, 0.6228], ["N", 0.8715, 0.2243, 0.1762], ["O", 0.7186, 0.7878, 0.4201], ["Si", 0.1957, 0.3028, 0.3923], ["O", 0.1066, 0.1882, 0.0519], ["N", 0.9637, 0.112, 0.6027], ["N", 0.1274, 0.5872, 0.6235], ["O", 0.677, 0.588, 0.3265], ["N", 0.174, 0.8256, 0.2427], ["O", 0.323, 0.1863, 0.7418], ["O", 0.1455, 0.0895, 0.8623], ["O", 0.1199, 0.3436, 0.7169], ["Ga", 0.6846, 0.3525, 0.9524], ["Ga", 0.7483, 0.7054, 0.0412], ["Ga", 0.154, 0.6691, 0.29], ["O", 0.0505, 0.5909, 0.209], ["Si", 0.4542, 0.2837, 0.3447], ["N", 0.2806, 0.0042, 0.1562], ["O", 0.5686, 0.9773, 0.195], ["O", 0.5227, 0.3012, 0.6667], ["O", 0.0499, 0.9828, 0.4237], ["N", 0.0128, 0.9814, 0.0337], ["O", 0.2899, 0.626, 0.3501], ["O", 0.7813, 0.0258, 0.9964], ["Ga", 0.5037, 0.6383, 0.5501], ["Ga", 0.0222, 0.2725, 0.162], ["O", 0.4904, 0.2677, 0.9058], ["O", 0.8575, 0.7002, 0.2709], ["Ga", 0.1337, 0.8951, 0.094], ["Si", 0.0851, 0.7105, 0.5735], ["Si", 0.6455, 0.73, 0.8018], ["Si", 0.5432, 0.8499, 0.1641], ["Si", 0.2914, 0.8614, 0.6643], ["Si", 0.2748, 0.0807, 0.8181], ["O", 0.3494, 0.2391, 0.0855], ["O", 0.4536, 0.4898, 0.7751]]}, "run_times": ["r²SCAN and HSE06 on the channel's crystal in our DFT code (8 atoms): 8 s on 16 vCPUs (Intel Xeon).", "melt, quench and vibrations of the glass with PET-MAD, 6 runs (124 atoms): 2,736 to 2,881 s each on 4 vCPUs (AMD EPYC).", "r²SCAN relaxation of the glass in our DFT code, 6 runs (124 atoms): 181 to 473 s each on 16 vCPUs (AMD EPYC, Intel Xeon).", "levels of the glass in our DFT code, once with HSE06 and twice with dielectric-dependent PBE0, 6 runs (124 atoms): 323 to 810 s each on 16 vCPUs (AMD EPYC, Intel Xeon).", "melt and quench of the insulator on the channel with PET-MAD, 10 runs (293 atoms): 698 to 1,502 s each on 16 vCPUs (AMD EPYC, Intel Xeon).", "r²SCAN relaxation of the stack in our DFT code, 10 runs (389 atoms): 133 to 384 s each on 16 vCPUs (AMD EPYC, Intel Xeon)."]}